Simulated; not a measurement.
{"formula": "CaTaO2N", "space_group": "Pmc2_1", "property": "dielectric response", "method": {"name": "r²SCAN perturbation theory, at 0 K", "program": "dft", "known_error": "In our tests against measurements, in r²SCAN, electronic permittivities over 5, in transition metals' compounds, were typically 16% too high (12 crystals), and static ones over 40 were from 6 to 130% too high, the largest worst (8, mostly measured at room temperature)."}, "notes": ["The indices and the reflectance, at normal incidence, hold well below the gap and above the vibrations, and the polarisability is by Clausius and Mossotti's relation. A single permittivity is a mean over directions, and the single index and the reflectance follow from the mean electronic permittivity. The principal indices are listed lowest first, and the birefringence is their spread.", "Tensors have x along a and y in the plane of a and b, and a Born tensor is that of the atom at its site's listed position, with a row for each direction of the field. An element's sites are numbered in the structure's order.", "The listed frequencies are harmonic, at Γ and transverse, with each degenerate set given once. Stability away from Γ wasn't calculated.", "The static permittivity is for a cell that keeps its shape, so it leaves out any part from a piezoelectric strain.", "The values leave out spin–orbit coupling.", "The remaining notes are on the crystal's structure and ground state.", "The gap in r²SCAN is typically 20 to 30% too narrow, by our tests."], "caution": "Some of these results are doubtful; see the notes after them.", "values": {"static_permittivity": 62.1, "electronic_permittivity": 6.09, "ionic_permittivity": 56.0, "refractive_index": 2.47, "principal_refractive_indices": [2.265, 2.435, 2.688], "birefringence": 0.423, "reflectance_below_the_gap": 0.179, "electronic_polarisability_Å3_per_formula_unit": 9.22, "static_permittivity_tensor": [[52.6, 0, 0], [0, 45.1, 0], [0, 0, 88.4]], "electronic_permittivity_tensor": [[5.13, 0, 0], [0, 5.93, 0], [0, 0, 7.22]], "born_charges_e": [{"site": "Ca1", "mean": 2.46, "tensor": [[2.54, 0, 0], [0, 2.43, -0.38], [0, -0.19, 2.41]]}, {"site": "Ca2", "mean": 2.34, "tensor": [[2.42, 0, 0], [0, 2.4, 0.05], [0, -0.26, 2.2]]}, {"site": "Ta", "mean": 7.58, "tensor": [[6.64, -0.55, -0.19], [1.03, 7.45, 0.42], [-0.14, -0.85, 8.65]]}, {"site": "O1", "mean": -3.03, "tensor": [[-5.46, 0, 0], [0, -1.84, 0.08], [0, 0.26, -1.8]]}, {"site": "O2", "mean": -3.02, "tensor": [[-4.82, 0, 0], [0, -2.31, -0.07], [0, 0.21, -1.92]]}, {"site": "O3", "mean": -3.14, "tensor": [[-1.98, 0.12, -0.02], [0.15, -4.19, -1.72], [-0.03, -1.27, -3.26]]}, {"site": "N", "mean": -3.81, "tensor": [[-2.0, -0.12, -0.18], [-0.11, -3.6, -1.93], [-0.12, -2.96, -5.84]]}], "infrared_active_frequencies_cm-1": [82, 106, 121, 134, 137, 139, 163, 165, 167, 180, 200, 202, 210, 221, 222, 225, 234, 237, 244, 256, 280, 282, 291, 295, 307, 323, 351, 358, 382, 388, 400, 413, 460, 469, 489, 499, 501, 524, 559, 568, 685, 707, 802, 972], "permittivity_that_each_adds": [0.0, 12.3, 0.76, 7.82, 2.98, 1.05, 0.65, 4.06, 1.49, 6.34, 0.55, 2.18, 0.02, 4.11, 0.53, 0.42, 1.56, 0.01, 0.9, 0.36, 1.61, 0.11, 0.49, 1.36, 0.19, 0.18, 0.09, 1.0, 0.3, 0.16, 0.04, 0.02, 0.01, 0.06, 0.01, 0.02, 0.18, 0.18, 0.31, 0.57, 0.0, 0.96, 0.01, 0.09], "other_optical_frequencies_cm-1": [90, 102, 160, 176, 227, 244, 323, 362, 461, 516, 542, 627, 972], "highest_polar_longitudinal_frequency_cm-1": 1009}, "structure": {"cell": {"a": 7.788, "b": 5.559, "c": 5.667}, "sites": [["Ca", "2a", 0, 0.2352, 0], ["Ca", "2b", 0.5, 0.2565, 0.0825], ["Ta", "4c", 0.2543, 0.2645, 0.5469], ["O", "2a", 0, 0.329, 0.5475], ["O", "2b", 0.5, 0.1531, 0.5026], ["O", "4c", 0.2034, 0.0378, 0.2348], ["N", "4c", 0.2953, 0.4643, 0.8154]], "relaxed_in": "r²SCAN", "starting_structure": "a calculated one from the Materials Project"}, "ground_state": {"method": "r²SCAN", "program": "dft", "energy_above_hull_meV_per_atom": 1, "magnetic_order": "none"}, "notes_on_the_results": {"notes": ["The k-mesh may be coarse for the vibrations. It wasn't refined further, since a small error in their forces would change the static permittivity by under 4%.", "Of the 56.0 that the ions add to the mean permittivity, 12.3 comes from the vibration at 106 cm⁻¹ (kinetic energy 37% Ta, 36% Ca and 24% O), 7.82 from that at 134 cm⁻¹ (68% O and 26% Ca) and 6.34 from that at 180 cm⁻¹ (38% Ca, 23% O, 23% Ta and 16% N). The polar vibrations' mean frequency, weighted by what each adds and taken over inverse squares, is 150 cm⁻¹.", "The lowest optical vibration's kinetic energy is 96% Ta, and the highest one's 74% N and 26% O.", "The remaining notes are on the crystal's structure and ground state.", "Learned potentials relaxed some other structures of this formula and put them higher, and DFT didn't calculate them, so one may still be lower."]}, "run_times": {"this_property": ["r²SCAN DFPT Γ-point phonons, permittivity and Born charges with their ground state (20 atoms, 72 k-points, further k-points of its own for the field's response): 88 s on 16 vCPUs (Intel Xeon)."]}}